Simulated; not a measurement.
{"material": "P4₂/n Ag₄SiO₄(111) on P-3m1 SrMg₂N₂(10-11)", "family": "junctions of semiconductors and insulators", "design": {"substrate": "SrMg2N2", "film": "Ag4SiO4", "fit": 1}, "method": "One abrupt interface between two stoichiometric slabs in vacuum, at 0 K, with the film strained to the substrate. Indices are on the axes of each space group's standard setting. Each crystal was relaxed beforehand in r²SCAN+rVV10 in VASP. The learned potential PET-MAD ranked its faces and endings, and with D3 chose the arrangement, and but for magnetic metals and some other magnets set the film's thinning and inner displacements and each slab's far face, which DFT holds as they are. r²SCAN+rVV10 in our DFT code (PAW, 480 eV, dipole correction) relaxed up to 6 Å on each side of the interface, and the same atoms of each slab alone, for up to three pairs of endings. The values are those of the pair with the highest work of separation less the cost of its two cuts, which is the potential's less what the bare slabs gain in DFT. Band edges are those of the unstrained bulk crystals in HSE06, plus any spin–orbit shift from r²SCAN in VASP, lined up by the atoms' potentials in each slab's middle, and followed to the interface along any field there.", "check_against_measurements": {"summary": "The valence offsets were compared with published measurements on 103 pairs, whatever face was measured, and the conduction offsets on 40, many of them derived from measured gaps. They were 0.91 and 0.93 eV off (root mean square). Half of the valence offsets were within 0.38 eV, but 19 missed by over 1 eV, and the worst by 3.9 eV. Sorted afterwards, those with a face that is said to be made neutral by a partly filled plane, or with a warning of a field, did no better than predicting no change, and those with a gap of over 6 eV were about 1.2 eV off. The work and the dipole are unchecked. About a fifth of the library was added after this comparison: most of its magnets, ordered alloys and semimetals, every crystal of over 24 atoms, and those with Pr, Nd or a noble gas.", "properties": {"valence offset": {"bar": "missed, with a mean error in a change of 0.92 eV, against a bar of 0.35 and 1.76 for predicting no change", "least_change_taken_as_resolved": "0.95 eV"}, "conduction offset": {"bar": "missed, with a mean error in a change of 0.70 eV, against a bar of 0.35 and 1.42 for predicting no change", "least_change_taken_as_resolved": "0.95 eV"}}}, "warnings": ["Nothing tests how far the two crystals would react in time, or whether this interface could be grown. Other faces, endings or oxygen contents can give very different values."], "caution": "Some of these results are doubtful; see the notes after them.", "substrate": {"formula": "SrMg2N2", "space_group": "P-3m1", "lattice_lengths_A": [3.603, 3.603, 6.334], "face": "(10-11)", "cells_in_the_ending": 1, "outer_planes_before_relaxing": "Mg, SrN₂ at 0.8 Å, Mg at 1.7 Å, Mg at 2.8 Å", "on_the_relaxed_bare_face": "each element's outermost atom lies at a depth of 0.0 Å for Mg, 0.5 Å for Sr and 0.5 Å for N", "hse06_gap_eV": 2.95, "r2scan_rvv10_gap_without_spin_orbit_coupling_eV": 2.42, "spin_orbit_coupling_included": true, "bare_ionisation_energy_eV": 3.59, "bare_electron_affinity_eV": 0.64}, "film": {"formula": "Ag4SiO4", "space_group": "P4_2/n", "lattice_lengths_A": [7.396, 7.396, 4.676], "face": "(111)", "cells_in_the_ending": 1, "outer_planes_before_relaxing": "O, AgO at 0.6 Å, AgSiO at 1.0 Å, AgO at 1.4 Å", "on_the_relaxed_bare_face": "each element's outermost atom lies at a depth of 0.0 Å for O, 0.4 Å for Ag and 1.0 Å for Si", "note": "The lattice lengths are the unstrained crystal's, and the bare levels the strained film's.", "hse06_gap_eV": 1.8, "r2scan_rvv10_gap_without_spin_orbit_coupling_eV": 0.93, "spin_orbit_coupling_included": true, "bare_ionisation_energy_eV": 6.35, "bare_electron_affinity_eV": 4.55}, "fit": "1 cell of Ag₄SiO₄(111) on 3 of SrMg₂N₂(10-11), with [01-1] along [1-10-1], in 76.3 Å² and 231 atoms; the film is strained by +3.3% and +0.6% in the plane and −2.2% along its normal", "values": {"valence_offset_eV": -0.43, "conduction_offset_eV": -1.58, "work_of_separation_J_per_m2": 1.49, "shortest_distance_across_A": 1.96, "interface_dipole_eV": 2.33, "alignment": "staggered (type II), with the lower conduction edge in Ag₄SiO₄ and the higher valence edge in SrMg₂N₂"}, "standard_errors": {}, "definitions": {"valence_offset_eV": "The film's valence edge less the substrate's.", "conduction_offset_eV": "The film's conduction edge less the substrate's.", "work_of_separation_J_per_m2": "The energy to part the interface into two relaxed slabs, with the film still strained.", "shortest_distance_across_A": "The shortest distance between an atom of the substrate and one of the film.", "interface_dipole_eV": "How far joining raises the film's levels against the substrate's, from where a common vacuum level puts them."}, "search": ["the learned potential PET-MAD, with D3's dispersion, relaxed 32 placings, and has a work of separation of 1.58 J/m² for this one", "SrMg₂N₂ ends, before relaxing and in one cell of its face, in Mg, SrN₂ at 0.8 Å, Mg at 1.7 Å, Mg at 2.8 Å", "Ag₄SiO₄ ends, before relaxing and in one cell of its face, in O, AgO at 0.6 Å, AgSiO at 1.0 Å, AgO at 1.4 Å"], "other_endings": [], "bonding": "shortest distance across 1.96 Å (O–Mg, the film's atom first); contacts within 1.17 times their covalent radii and 0.7 Å of both atoms' shortest: O–Mg 2.6 per nm² at 1.96–1.98 Å, Ag–N 5.2 per nm² at 2.20–2.40 Å, O–Sr 3.9 per nm² at 2.38–2.56 Å, Ag–Mg 5.2 per nm² at 2.65–2.80 Å", "structure": {"cell_A": [[-5.404, -7.061, 0.0], [5.404, -7.061, 0.0], [0.0, 0.0, 56.0]], "symbols": "Mg N Sr N Mg Mg N Sr N Mg Mg N Sr N Mg Mg N Sr N Mg Mg N Sr N Mg Mg N Sr N Mg Mg N Sr N Mg Mg N Sr N Mg Mg N Sr N Mg Mg N Sr N Mg Mg N Sr N Mg Mg N Sr N Mg Mg N Sr N Mg Mg N Sr N Mg Mg N Sr N Mg Mg N Sr N Mg Mg N Sr N Mg Mg N Sr N Mg Mg N Sr N Mg Mg N Sr N Mg Mg N Sr N Mg O Ag O O Ag Si O Ag Ag Ag Ag O Si Ag O O Ag O O Ag O O Ag Si O Ag Ag Ag Ag O Si Ag O O Ag O O Ag O O Ag Si O Ag Ag Ag Ag O Si Ag O O Ag O O Ag O O Ag Si O Ag Ag Ag Ag O Si Ag O O Ag O O Ag O O Ag Si O Ag Ag Ag Ag O Si Ag O O Ag O O Ag O O Ag Si O Ag Ag Ag Ag O Si Ag O O Ag O O Ag O O Ag Si O Ag Ag Ag Ag O Si Ag O O Ag O", "substrate_atoms": 105, "positions_from_the_learned_potential_A": [[-1.8, -4.28, 6.58], [-0.0, -3.34, 7.08], [3.61, -8.21, 7.04], [-1.8, -6.25, 7.49], [-0.0, -5.32, 8.17], [-0.0, -2.84, 9.16], [3.6, -8.95, 9.85], [-1.8, -6.93, 10.04], [-0.0, -4.83, 10.22], [-1.8, -3.88, 10.86], [3.6, -8.53, 11.99], [0.0, -0.51, 12.68], [0.0, -5.51, 12.83], [-1.8, -3.46, 12.97], [0.0, -2.5, 13.66], [-0.0, -0.09, 14.79], [0.0, -6.19, 15.48], [-1.8, -4.14, 15.63], [-0.0, -2.08, 15.77], [3.6, -8.18, 16.46], [-0.0, -5.78, 17.59], [-1.8, -4.81, 18.28], [0.0, -2.76, 18.42], [3.6, -7.76, 18.57], [-1.8, -6.8, 19.26], [-1.77, -4.38, 20.39], [0.0, -3.42, 21.13], [3.61, -8.39, 21.26], [-1.77, -6.4, 21.33], [-0.01, -5.46, 22.13], [-0.08, -2.95, 23.26], [3.57, -9.14, 23.85], [-1.81, -7.19, 24.31], [-0.06, -4.96, 24.2], [-1.99, -4.15, 24.75], [1.8, -4.28, 6.58], [-1.8, -10.4, 7.08], [-3.6, -8.21, 7.04], [1.8, -6.25, 7.49], [3.6, -5.32, 8.17], [-1.8, -9.9, 9.16], [-3.6, -8.95, 9.85], [1.8, -6.93, 10.04], [3.6, -4.83, 10.22], [1.8, -3.88, 10.86], [-3.6, -8.53, 11.99], [-1.8, -7.57, 12.68], [3.6, -5.51, 12.83], [1.8, -3.46, 12.97], [-1.8, -9.56, 13.66], [-1.8, -7.15, 14.79], [3.6, -6.19, 15.48], [1.8, -4.14, 15.63], [-1.8, -9.14, 15.77], [-3.6, -8.18, 16.46], [3.6, -5.78, 17.59], [1.8, -4.81, 18.28], [-1.8, -9.82, 18.42], [-3.6, -7.76, 18.57], [1.8, -6.8, 19.26], [1.79, -4.41, 20.43], [-1.82, -10.49, 21.06], [-3.61, -8.45, 21.28], [1.79, -6.37, 21.37], [3.59, -5.49, 22.08], [-1.7, -10.07, 23.14], [-3.62, -9.16, 23.93], [1.74, -7.34, 24.36], [3.66, -4.91, 24.09], [1.83, -4.11, 24.58], [-0.0, -11.35, 6.58], [1.8, -10.4, 7.08], [0.0, -8.21, 7.04], [-0.0, -13.31, 7.49], [-3.61, -5.32, 8.17], [1.8, -9.9, 9.16], [-0.0, -8.95, 9.85], [-0.0, -13.99, 10.04], [-3.6, -4.83, 10.22], [-0.0, -10.94, 10.86], [-0.0, -8.53, 11.99], [1.8, -7.57, 12.68], [-3.6, -5.51, 12.83], [-0.0, -10.52, 12.97], [1.8, -9.56, 13.66], [1.8, -7.15, 14.79], [-3.6, -6.19, 15.48], [0.0, -11.2, 15.63], [1.8, -9.14, 15.77], [0.0, -8.18, 16.46], [-3.6, -5.78, 17.59], [0.0, -11.87, 18.28], [1.8, -9.82, 18.42], [-0.0, -7.76, 18.57], [0.0, -13.86, 19.26], [-0.02, -11.44, 20.39], [1.81, -10.47, 20.94], [0.0, -8.37, 21.22], [-0.01, -13.46, 21.33], [-3.59, -5.5, 21.94], [1.77, -10.12, 23.0], [0.03, -9.12, 23.74], [0.15, -13.91, 24.34], [-3.61, -4.95, 23.85], [0.13, -11.0, 24.83], [-1.93, -5.32, 49.42], [-0.27, -4.24, 49.03], [-4.48, -5.96, 48.71], [1.66, -10.47, 48.76], [-4.4, -8.03, 48.59], [-3.2, -4.93, 48.5], [1.37, -3.05, 48.57], [3.44, -9.15, 48.39], [-0.13, -9.83, 47.83], [-0.89, -12.57, 47.73], [0.53, -6.19, 47.14], [-2.72, -5.1, 46.9], [2.09, -3.3, 47.1], [-2.15, -7.2, 46.71], [2.61, -4.87, 47.04], [-2.03, -9.37, 46.91], [-1.01, -4.03, 46.2], [3.27, -8.76, 46.22], [0.94, -3.05, 45.96], [-0.35, -0.68, 45.75], [0.82, -9.65, 45.43], [1.46, -7.08, 45.29], [0.91, -11.79, 45.27], [2.04, -8.6, 45.17], [-3.99, -6.84, 45.05], [3.2, -5.32, 44.95], [-0.33, -6.42, 44.34], [-1.0, -9.28, 44.41], [0.9, -3.47, 43.87], [2.64, -8.92, 43.67], [-3.37, -7.1, 43.56], [-2.2, -3.93, 43.43], [-2.77, -8.62, 43.44], [-2.15, -6.05, 43.26], [4.42, -8.03, 42.93], [3.28, -5.68, 42.82], [-4.61, -6.91, 42.51], [-0.34, -11.61, 42.41], [0.82, -6.55, 42.07], [1.45, -3.98, 41.88], [0.89, -8.67, 41.89], [2.05, -5.5, 41.76], [1.45, -10.74, 41.66], [-2.22, -9.14, 41.46], [-0.35, -3.27, 40.98], [-0.97, -6.18, 40.95], [-4.5, -7.39, 40.46], [2.64, -5.78, 40.26], [2.03, -11.02, 40.16], [3.2, -7.85, 40.02], [-2.77, -5.48, 40.03], [-2.15, -2.91, 39.85], [-0.98, -11.95, 39.52], [-2.12, -9.6, 39.41], [0.79, -10.84, 39.1], [-0.34, -8.47, 39.0], [0.82, -3.41, 38.66], [-3.96, -7.9, 38.47], [0.89, -5.53, 38.48], [-3.36, -9.42, 38.36], [1.45, -7.61, 38.25], [-2.22, -6.0, 38.05], [5.05, -7.19, 37.57], [-0.97, -3.04, 37.54], [0.9, -11.31, 37.05], [-2.76, -9.7, 36.86], [2.03, -7.88, 36.75], [3.2, -4.71, 36.62], [2.63, -9.4, 36.63], [3.26, -6.84, 36.44], [-0.98, -8.82, 36.11], [-2.12, -6.47, 36.01], [0.79, -7.7, 35.69], [-0.34, -5.33, 35.59], [-4.58, -7.33, 35.25], [1.45, -11.83, 35.07], [0.89, -2.4, 35.07], [-3.36, -6.29, 34.95], [1.45, -4.47, 34.84], [3.18, -9.93, 34.64], [-0.35, -11.11, 34.16], [4.43, -6.96, 34.13], [0.9, -8.18, 33.65], [-2.76, -6.56, 33.45], [2.03, -4.75, 33.34], [-2.2, -8.64, 33.21], [2.63, -6.27, 33.22], [-2.15, -10.76, 33.03], [-0.98, -5.68, 32.7], [-2.12, -3.33, 32.6], [0.79, -4.56, 32.29], [-0.34, -2.2, 32.19], [0.82, -11.26, 31.84], [1.45, -8.69, 31.66], [-4.52, -6.32, 31.67], [2.05, -10.21, 31.54], [-3.96, -8.39, 31.43], [3.18, -6.79, 31.24], [-0.39, -8.03, 30.83], [-1.04, -10.93, 30.79], [0.84, -4.97, 30.2], [2.76, -10.46, 30.08], [-3.41, -8.75, 29.91], [-2.07, -5.55, 30.01], [-2.84, -10.29, 29.85], [-2.16, -7.71, 29.69], [-0.9, -2.51, 29.28], [3.1, -7.28, 29.17], [0.9, -1.57, 28.68], [-0.48, -13.27, 28.89], [0.62, -8.2, 28.47], [1.15, -5.63, 28.21], [0.91, -10.31, 28.61], [1.83, -7.14, 28.16], [-3.95, -5.41, 28.58], [-1.76, -10.31, 27.89], [0.15, -5.06, 26.4], [-1.17, -7.52, 27.48], [1.5, -2.05, 26.37], [2.4, -7.4, 26.65], [-3.56, -5.43, 26.99], [-1.47, -1.96, 26.15], [-2.93, -6.86, 26.45], [-2.47, -4.26, 26.67], [3.4, -5.36, 26.3], [0.38, -12.31, 26.27]], "relaxed_positions_A": [[-1.8, -4.28, 6.58], [-0.0, -3.34, 7.08], [3.61, -8.21, 7.04], [-1.8, -6.25, 7.49], [-0.0, -5.32, 8.17], [-0.0, -2.84, 9.16], [3.6, -8.95, 9.85], [-1.8, -6.93, 10.04], [-0.0, -4.83, 10.22], [-1.8, -3.88, 10.86], [3.6, -8.53, 11.99], [0.0, -0.51, 12.68], [0.0, -5.51, 12.83], [-1.8, -3.46, 12.97], [0.0, -2.5, 13.66], [0.0, -0.09, 14.79], [0.0, -6.19, 15.48], [-1.8, -4.14, 15.63], [0.0, -2.08, 15.77], [3.6, -8.18, 16.46], [0.0, -5.78, 17.59], [-1.8, -4.81, 18.28], [0.0, -2.76, 18.42], [3.6, -7.76, 18.57], [-1.8, -6.8, 19.26], [-1.77, -4.38, 20.39], [0.01, -3.43, 21.15], [3.61, -8.39, 21.25], [-1.78, -6.41, 21.35], [-0.01, -5.46, 22.12], [-0.09, -2.95, 23.25], [3.57, -9.15, 23.87], [-1.81, -7.15, 24.3], [-0.07, -4.96, 24.22], [-1.99, -4.13, 24.76], [1.8, -4.28, 6.58], [-1.8, -10.4, 7.08], [-3.6, -8.21, 7.04], [1.8, -6.25, 7.49], [3.6, -5.32, 8.17], [-1.8, -9.9, 9.16], [-3.6, -8.95, 9.85], [1.8, -6.93, 10.04], [3.6, -4.83, 10.22], [1.8, -3.88, 10.86], [-3.6, -8.53, 11.99], [-1.8, -7.57, 12.68], [3.6, -5.51, 12.83], [1.8, -3.46, 12.97], [-1.8, -9.56, 13.66], [-1.8, -7.15, 14.79], [3.6, -6.19, 15.48], [1.8, -4.14, 15.63], [-1.8, -9.14, 15.77], [-3.6, -8.18, 16.46], [3.6, -5.78, 17.59], [1.8, -4.81, 18.28], [-1.8, -9.82, 18.42], [-3.6, -7.76, 18.57], [1.8, -6.8, 19.26], [1.79, -4.4, 20.42], [-1.82, -10.5, 21.08], [-3.61, -8.44, 21.26], [1.79, -6.38, 21.39], [3.59, -5.48, 22.08], [-1.7, -10.06, 23.15], [-3.62, -9.17, 23.97], [1.75, -7.36, 24.36], [3.66, -4.91, 24.11], [1.83, -4.12, 24.56], [-0.0, -11.35, 6.58], [1.8, -10.4, 7.08], [0.0, -8.21, 7.04], [-0.0, -13.31, 7.49], [-3.61, -5.32, 8.17], [1.8, -9.9, 9.16], [-0.0, -8.95, 9.85], [-0.0, -13.99, 10.04], [-3.6, -4.83, 10.22], [-0.0, -10.94, 10.86], [0.0, -8.53, 11.99], [1.8, -7.57, 12.68], [-3.6, -5.51, 12.83], [0.0, -10.52, 12.97], [1.8, -9.56, 13.66], [1.8, -7.15, 14.79], [-3.6, -6.19, 15.48], [0.0, -11.2, 15.63], [1.8, -9.14, 15.77], [0.0, -8.18, 16.46], [-3.6, -5.78, 17.59], [0.0, -11.87, 18.28], [1.8, -9.82, 18.42], [0.0, -7.76, 18.57], [0.0, -13.86, 19.26], [-0.02, -11.44, 20.39], [1.82, -10.47, 20.95], [0.0, -8.37, 21.21], [-0.01, -13.47, 21.36], [-3.58, -5.49, 21.95], [1.78, -10.12, 23.0], [0.03, -9.13, 23.74], [0.14, -13.93, 24.3], [-3.6, -4.95, 23.87], [0.14, -11.01, 24.81], [-1.92, -5.3, 49.39], [-0.26, -4.21, 49.0], [-4.47, -5.94, 48.68], [1.67, -10.44, 48.73], [-4.39, -8.01, 48.56], [-3.19, -4.9, 48.46], [1.38, -3.02, 48.54], [3.45, -9.13, 48.36], [-0.12, -9.81, 47.8], [-0.88, -12.54, 47.7], [0.54, -6.16, 47.11], [-2.71, -5.07, 46.87], [2.1, -3.28, 47.07], [-2.14, -7.18, 46.68], [2.62, -4.85, 47.0], [-2.02, -9.34, 46.88], [-1.0, -4.01, 46.17], [3.29, -8.73, 46.19], [0.95, -3.03, 45.93], [-0.34, -0.65, 45.72], [0.83, -9.63, 45.4], [1.47, -7.05, 45.26], [0.92, -11.76, 45.24], [2.05, -8.57, 45.14], [-3.98, -6.81, 45.02], [3.21, -5.3, 44.92], [-0.32, -6.4, 44.31], [-0.99, -9.25, 44.38], [0.91, -3.44, 43.84], [2.65, -8.89, 43.64], [-3.36, -7.07, 43.53], [-2.19, -3.9, 43.4], [-2.76, -8.59, 43.41], [-2.14, -6.03, 43.23], [4.43, -8.01, 42.89], [3.29, -5.65, 42.79], [-4.6, -6.89, 42.48], [-0.33, -11.58, 42.38], [0.83, -6.52, 42.04], [1.46, -3.96, 41.85], [0.9, -8.64, 41.86], [2.06, -5.47, 41.73], [1.46, -10.72, 41.63], [-2.21, -9.11, 41.43], [-0.34, -3.24, 40.95], [-0.96, -6.15, 40.92], [-4.49, -7.36, 40.43], [2.65, -5.75, 40.23], [2.05, -11.0, 40.13], [3.21, -7.82, 39.99], [-2.76, -5.45, 40.0], [-2.14, -2.89, 39.82], [-0.97, -11.93, 39.49], [-2.11, -9.58, 39.38], [0.8, -10.81, 39.07], [-0.33, -8.44, 38.97], [0.83, -3.38, 38.63], [-3.95, -7.88, 38.44], [0.9, -5.51, 38.45], [-3.35, -9.4, 38.33], [1.46, -7.58, 38.22], [-2.21, -5.98, 38.02], [5.06, -7.16, 37.54], [-0.96, -3.01, 37.51], [0.91, -11.29, 37.02], [-2.75, -9.68, 36.82], [2.05, -7.86, 36.72], [3.21, -4.69, 36.58], [2.65, -9.38, 36.6], [3.27, -6.81, 36.41], [-0.97, -8.79, 36.08], [-2.11, -6.44, 35.98], [0.8, -7.67, 35.66], [-0.33, -5.31, 35.56], [-4.57, -7.31, 35.22], [1.46, -11.8, 35.03], [0.9, -2.37, 35.04], [-3.35, -6.26, 34.92], [1.46, -4.44, 34.81], [3.19, -9.9, 34.61], [-0.34, -11.09, 34.13], [4.44, -6.94, 34.1], [0.91, -8.15, 33.61], [-2.75, -6.54, 33.42], [2.05, -4.72, 33.31], [-2.19, -8.61, 33.18], [2.65, -6.24, 33.19], [-2.14, -10.74, 33.0], [-0.97, -5.66, 32.67], [-2.11, -3.3, 32.57], [0.8, -4.54, 32.25], [-0.33, -2.17, 32.16], [0.83, -11.23, 31.81], [1.46, -8.67, 31.63], [-4.5, -6.29, 31.63], [2.06, -10.18, 31.51], [-3.95, -8.37, 31.4], [3.19, -6.76, 31.2], [-0.39, -7.98, 30.83], [-1.03, -10.94, 30.76], [0.85, -4.97, 30.19], [2.75, -10.44, 30.04], [-3.4, -8.73, 29.89], [-2.05, -5.52, 29.96], [-2.83, -10.28, 29.84], [-2.15, -7.7, 29.66], [-0.9, -2.53, 29.21], [3.09, -7.32, 29.16], [0.92, -1.57, 28.65], [-0.5, -13.29, 28.86], [0.59, -8.21, 28.5], [1.18, -5.65, 28.22], [0.87, -10.32, 28.59], [1.81, -7.17, 28.16], [-3.97, -5.41, 28.58], [-1.82, -10.35, 27.84], [0.18, -5.08, 26.4], [-1.19, -7.54, 27.48], [1.45, -2.01, 26.35], [2.36, -7.44, 26.66], [-3.57, -5.42, 26.98], [-1.44, -1.96, 26.21], [-2.93, -6.86, 26.46], [-2.49, -4.24, 26.68], [3.43, -5.46, 26.31], [0.36, -12.31, 26.26]], "largest_force_eV_per_A": 0.014}, "notes_on_the_results": {"warnings": ["The joined cell has rearranged, moving an atom of Ag in Ag₄SiO₄ by 1.5 Å, and another search could end elsewhere.", "The crystals have begun to react or mix, and the values include that. These atoms have lost at least half of their shortest bonds to their own crystal, and are bonded to the other: 1 Ag of Ag₄SiO₄ (from O to N).", "The calculated cell of Ag₄SiO₄ differs in shape from its measured one by over 5%, so the fit and the strains may not be the real crystal's."]}, "run_times": ["structure search with the learned potential PET-MAD and D3 (231 atoms): 625 s on 16 vCPUs (AMD EPYC).", "r²SCAN+rVV10 potentials and edges of a bulk crystal in our DFT code, 2 runs (5 to 18 atoms): 6 to 8 s each on 16 vCPUs (AMD EPYC).", "HSE06 band edges of a bulk crystal in our DFT code, 2 runs (5 to 18 atoms): 9 to 10 s each on 16 vCPUs (AMD EPYC, Intel Xeon).", "r²SCAN+rVV10 relaxation of a slab in our DFT code, 3 runs (105 to 231 atoms): 83 to 1,172 s each on 16 vCPUs (AMD EPYC).", "r²SCAN+rVV10 single point of a slab in our DFT code (231 atoms): 408 s on 60 vCPUs (Intel Xeon).", "r²SCAN+rVV10 single point of a slab in our DFT code, 2 runs (105 to 126 atoms): 90 to 191 s each on 16 vCPUs (AMD EPYC)."]}